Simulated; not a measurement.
{"step": "SiH3CH3* → SiH2CH3* + H*", "covered_by": "(EtCp)*, 5 in the cell, or 3.4 a nm²", "abbreviations": {"EtCp": "ethylcyclopentadienyl, C7H9"}, "face": "CoSi₂(111)", "about": "Part of a network of reactions for the thermal atomic layer deposition of CoSi2 on itself. The slab was cut from the crystal at rev-vdW-DF2's lattice (a = 5.349 Å), and is 10.7 Å thick, with its lowest 50% of atoms held and Si outermost. In rev-vdW-DF2 it had the lowest surface energy of 18 endings of 9 low-index faces that aren't polar, each in its smallest cell, at chemical potentials midway between those of the film's equilibria with its two neighbouring solids. In rev-vdW-DF2's tests of this slab with Cl, CO and an adatom, a finer k-mesh than the energies' moved an energy of adsorption by up to 0.02 eV (1.6%), a wider cell (where the site was the same) by 0.01 eV (1.2%), and more held layers by 0.09 eV (7.5%), where the percentages are of those energies' mean size.", "method": "Plane-wave PAW DFT in our DFT code. rev-vdW-DF2 made the structures and vibrations, from starts that learned potentials proposed, and r²SCAN+rVV10, optB88-vdW and RPBE are single points on those structures. optB88-vdW is close kin to rev-vdW-DF2, so their agreement shows little. RPBE has no dispersion, so it binds large fragments too weakly, to the slab and to each other. A star marks what is adsorbed. Energies are electronic, with no zero-point energy unless they say so. PET-MAD ran with D3 dispersion. The slab is Co48Si96, with its lowest 72 atoms held, in a cell of 1.49 nm² by 30 Å, with a dipole correction. Its k-mesh is 2×2 shifted for structures and 3×3 shifted for energies, which are extrapolated from a Gaussian smearing of 0.2 eV. Each energy had a search for lower electronic states. rev-vdW-DF2's also tested for a magnet, and the other methods have spin only where it found one. In a bond or a structure the slab's atoms are marked (s) and the layer's (l), and z is from the slab's highest atom under the layer alone. Atoms count as bonded within 1.22 times the sum of their covalent radii plus 0.1 Å, and hollows of different stacking aren't told apart. Wavenumbers are with the slab held still, so by the reduced mass the stretch of a bond to one of its atoms is too low, by up to about half where that atom is much the lighter. The layer is held still too, so the stretch of a heavy atom's bond to one of its light atoms can be several times too low. The layer's copies are spectators, and whatever the equation names is added to them. Every structure has that same count, which stay whole on the slab but are arranged anew, and its energy is taken against the layer alone, as its own search arranged it, which needn't be the lowest way. What is added can squeeze the spectators into the rest of a small cell, which can cost more than on a wide face at this coverage. Only a metal atom that is added, bare or in a complex, may bond to spectators, and not if one of its ligands is their like. Any other bond to one counts as another species, and so as another step. Whether such a layer would form, or last at a process's temperature, isn't tested here. Each reactant and product is at its lowest found, in a cell of its own with the whole layer. But SiH3CH3* was sought by landing the free molecule, so a lower form may lie behind a barrier. A path may pass through such a form, and the values still count from the given one.", "the_layer_alone_in_rev-vdW-DF2": {"copies_by_their_bonds": {"C to 1 Co and 1 Si (×2); C to 1 Si": 1, "C to 1 Co and 1 Si; C to 1 Si (×2)": 1, "C to 1 Co; C to 1 Co and 1 Si; C to 1 Si": 1, "C to 1 Co; C to 1 Si (×2)": 1, "C to 1 Si": 1}}, "search": "The learned potential PET-MAD began 18 scans and 40 guesses with the bonds half made, tried tops in 144 further arrangements of the spectators, and refined the lowest. DFT tried 2 of its lowest paths, and a lower one may exist. Moves between sites, of the spectators too, are taken to be faster than the step.", "known_errors": ["Against 15 barriers of small molecules on Ru, Rh, Ir and NiAl, derived from measurements (three are those of functionals that match molecular beams, one of them RPBE), the mean absolute error was 0.41 eV (46% of the mean size) in rev-vdW-DF2, 0.50 (55%) in r²SCAN+rVV10, 0.35 (39%) in optB88-vdW and 0.16 (18%) in RPBE. On average rev-vdW-DF2 put the 7 from the gas 0.56 eV (77%) too low, the 5 splittings on the surface 0.29 eV (31%) too low and the 3 recombinations 0.28 eV (22%) too high. In rev-vdW-DF2, 29 differences between them of over 0.2 eV (0.87 on average) were 58% off, and 86% had the right sign. So rev-vdW-DF2 missed our pass mark (0.2 eV and 25%, with differences under 50% off and 85% right in sign). RPBE met it. Trends between faces are barely tested. No measured case had a halogen, a precursor or a large ligand, or was on Mo or a silicide.", "That check is of clean faces. Among spectators only two values were checked, water's binding among O on Ru and CO's barrier to burning among O on Rh (with 0.44 of a layer, against the measured 0.5), and the mean absolute error was 0.18 eV (20% of the mean size) in rev-vdW-DF2, 0.33 (37%) in r²SCAN+rVV10, 0.18 (21%) in optB88-vdW and 0.27 (30%) in RPBE. These are too few for a pass.", "A lower arrangement may exist. A fragment that is no step's reactant has seldom had such a start.", "Of 161 random states and tops on covered faces, a search twice as long from another seed found one lower by over 0.1 eV for 29 (18%), by 1.12 eV at most, and only a higher one for 25. It found one for 1 of the 2 that had none.", "In 14 random cases with no spin in the narrower cells, VASP's r²SCAN+rVV10 gave the saddles' heights over their two ends within 0.008 eV of this program's on average (1.0% of their mean size), and 0.04 eV at worst."], "outcome": "The top is a saddle that was converged on DFT's forces, with a negative curvature along its mode. DFT relaxations from its two sides gave the structures before and after it. Those could stop at 0.05 eV/Å, so either may be a shelf and no true minimum.", "top_above_the_reactants_eV": {"covered": {"rev-vdW-DF2": 1.44, "r²SCAN+rVV10": 1.43, "optB88-vdW": 1.4, "RPBE": 2.06, "range": "0.66 eV, 42% of their mean size (0.04 eV without RPBE)"}, "clean": {"r²SCAN+rVV10": 0.24, "optB88-vdW": 0.5, "RPBE": 0.54}}, "top_above_the_free_molecule_eV": {"covered": {"r²SCAN+rVV10": 1.11, "optB88-vdW": 0.97, "RPBE": 2.24, "signs": "agree"}, "clean": {"r²SCAN+rVV10": -0.04, "optB88-vdW": 0.16, "RPBE": 0.68}}, "top_above_the_products_eV": {"covered": {"rev-vdW-DF2": 2.1, "r²SCAN+rVV10": 2.39, "optB88-vdW": 1.93, "RPBE": 2.4, "range": "0.47 eV, 21% of their mean size (0.46 eV without RPBE)"}, "clean": {"r²SCAN+rVV10": 1.47, "optB88-vdW": 1.29, "RPBE": 1.26}}, "reaction_energy_eV": {"covered": {"rev-vdW-DF2": -0.65, "r²SCAN+rVV10": -0.96, "optB88-vdW": -0.52, "RPBE": -0.35, "range": "0.61 eV, 98% of their mean size (0.44 eV without RPBE)", "signs": "agree"}, "clean": {"rev-vdW-DF2": -0.95, "r²SCAN+rVV10": -1.23, "optB88-vdW": -0.78, "RPBE": -0.72}}, "rise_of_the_top_from_the_clean_face_eV": {"r²SCAN+rVV10": 1.15, "optB88-vdW": 0.81, "RPBE": 1.56, "signs": "agree"}, "rates": {"about": "By transition-state theory, at kT/h over the highest in free energy of the top and the two sides, with no tunnelling, diffusion or count of equivalent paths. Where two fragments meet, a constant is per site, and is to be multiplied by both coverages. The adsorbate's atoms vibrate harmonically on a rigid slab, with imaginary modes and those under 50 cm⁻¹ raised to that, which understates the entropy of what is loosely bound. They leave out the layer's own vibrations and the entropy of its arrangements.", "°C": [200, 300, 400], "forward": {"rev-vdW-DF2_zero_point_change_to_the_top_eV": -0.08, "rev-vdW-DF2_prefactor_over_the_top_at_300_°C_per_s": "9.7e+10", "log10_rate_constant_per_s": {"rev-vdW-DF2": [-3.5, -1.0, 0.8], "r²SCAN+rVV10": [-3.3, -0.8, 1.0], "optB88-vdW": [-3.1, -0.6, 1.1], "RPBE": [-10.0, -6.3, -3.8], "range": [6.9, 5.7, 4.9], "range_without_RPBE": [0.4, 0.4, 0.3]}}, "backward": {"rev-vdW-DF2_zero_point_change_to_the_top_eV": -0.05, "rev-vdW-DF2_prefactor_over_the_top_at_300_°C_per_s": "1.5e+13", "log10_rate_constant_per_s": {"rev-vdW-DF2": [-8.7, -4.8, -2.1], "r²SCAN+rVV10": [-11.8, -7.4, -4.3], "optB88-vdW": [-6.9, -3.3, -0.8], "RPBE": [-11.9, -7.5, -4.3], "range": [5.0, 4.2, 3.5], "range_without_RPBE": [4.9, 4.1, 3.5]}}, "from_the_gas": {"about": "Of an ideal gas that is trapped at every collision, and then either leaves or takes this step, on 15 sites a nm². It assumes a free way to where the path begins, which may be a ready hole in the layer, so the real chance may be orders of magnitude lower.", "collisions_per_site_and_s_at_10_Pa": [12000.0, 11000.0, 10000.0], "log10_chance_per_collision_if_the_way_in_is_free": {"rev-vdW-DF2": [-15.5, -13.4, -11.8], "r²SCAN+rVV10": [-15.3, -13.2, -11.7], "optB88-vdW": [-13.8, -12.0, -10.6], "RPBE": [-27.3, -23.1, -20.1], "range": [13.5, 11.1, 9.5], "range_without_RPBE": [1.7, 1.4, 1.2]}}}, "in_rev-vdW-DF2": {"apart": {"SiH3CH3*": "it lies clear of the slab", "SiH2CH3*": "Si to 1 Co and 2 Si; H to 1 Si", "H*": "H to 1 Co and 1 Si"}, "along_the_path": {"before": {"eV_against_the_top_on_the_structures_mesh": -0.87, "parting_Si5–H6_Å": 1.49, "bonded": "it lies clear of the slab"}, "top": {"eV_against_the_top_on_the_structures_mesh": 0.0, "parting_Si5–H6_Å": 1.69, "bonded": "Si to 1 Si; H to 1 Si"}, "after": {"eV_against_the_top_on_the_structures_mesh": -1.02, "parting_Si5–H6_Å": 2.81, "bonded": "Si to 1 Si; H to 1 Co"}}, "at_the_top": {"bonds_to_the_slab_Å": {"Si5–Si(s)": [2.75], "H6–Si(s)": [1.88]}, "own_bonds_Å": {"C1–H2": 1.1, "C1–H3": 1.1, "C1–H4": 1.1, "C1–Si5": 1.88, "Si5–H6": 1.69, "Si5–H7": 1.49, "Si5–H8": 1.5}, "bader_charge_e": -0.09, "bader_charges_e": {"C1": -0.72, "H2": 0.02, "H3": 0.03, "H4": 0.01, "Si5": 2.44, "H6": -0.57, "H7": -0.65, "H8": -0.65}, "work_function_eV": {"the_layer_alone": 3.71, "with_it": 3.76}, "wavenumbers_cm-1": "527i 85 103 133 154 182 331 506 548 610 697 798 835 849 900 992 1219 1386 1397 2084 2178 2928 3024 3054", "to_the_nearest_spectators_Å": ["H2–H(l) 1.96", "H2–H(l) 2.22", "H3–H(l) 2.67"]}}, "notes": ["Some of the clean face's values are from a cell of another width.", "The two faces' tops are bound in unlike ways, so their difference includes a change of path.", "In RPBE the reactant lies above the free molecule at this structure, so barriers and rates from that state mean little there."], "run_times": ["a search for a fragment's layers with the learned potential PET-MAD (272 atoms): 11,290 s on 16 vCPUs (AMD EPYC).", "anneals by molecular dynamics, and relaxations with a learned potential, and not DFT (224 atoms): 123 s on one shared H100.", "relaxations with a learned potential, and not DFT (224 atoms): 2 s on one shared H100.", "rev-vdW-DF2 relaxation of a slab in our DFT code, 4 runs (224 atoms): 333 to 843 s each on 16 vCPUs (AMD EPYC, Intel Xeon).", "rev-vdW-DF2 single point on a slab in our DFT code, with a search for lower electronic states, 3 runs (224 to 232 atoms): 294 to 541 s each on 32 vCPUs (AMD EPYC, Intel Xeon).", "a search for a fragment's poses with the learned potential PET-MAD (152 atoms): 346 s on 16 vCPUs (Intel Xeon).", "a search for a step's saddles with the learned potential PET-MAD, 2 runs (152 to 232 atoms): 3,395 to 8,224 s each on 16 vCPUs (AMD EPYC).", "a search for a fragment's poses among spectators with the learned potential PET-MAD (232 atoms): 1,305 s on 16 vCPUs (AMD EPYC).", "rev-vdW-DF2 search for a saddle and its ends in our DFT code, with the learned potential PET-MAD choosing the steps (232 atoms): 2,677 s on 16 vCPUs (Intel Xeon).", "r²SCAN+rVV10 single point on a slab in our DFT code, with a search for lower electronic states, 2 runs (224 to 232 atoms): 185 to 232 s each on 32 vCPUs (AMD EPYC).", "optB88-vdW single point on a slab in our DFT code, with a search for lower electronic states, 2 runs (224 to 232 atoms): 63 to 71 s each on 32 vCPUs (AMD EPYC).", "RPBE single point on a slab in our DFT code, with a search for lower electronic states, 2 runs (224 to 232 atoms): 40 to 105 s each on 32 vCPUs (AMD EPYC, Intel Xeon).", "rev-vdW-DF2 single point on a slab in our DFT code, with a search for lower electronic states (224 atoms): 77 s on 16 vCPUs (Intel Xeon).", "rev-vdW-DF2 force constants of an adsorbate by finite differences in our DFT code, 2 runs (232 atoms): 1,017 to 1,730 s each on 16 vCPUs (Intel Xeon)."]}